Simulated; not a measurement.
{"property": "charge levels of a point defect", "host": "zinc-blende GaSb", "formula": "GaSb", "space_group": "F-43m", "defect": "a vacancy of Sb", "symbol": "v_Sb", "method": "The defects' values and the gaps are calculated by DFT, and not measured. The main ones are the hybrid HSE06's, with r²SCAN's beside them where those were obtained. The program is the DFT code, a plane-wave PAW code, at 420 eV, with one mean-value k-point in each supercell. In every functional the cell is held at r²SCAN's lattice, and the host's sites and the distances between them are r²SCAN's. At each charge r²SCAN relaxed many starts in the small cell (sites, bonds made or broken, spins and random moves), and the best of those in the main cell. HSE06 then relaxed the best few at the charges that might be stable, with further starts where a carrier might settle on one atom. In the main cell the lowest states' energies add r²SCAN's change from that k-point to a 2×2×2 mesh. Charged cells have Kumagai and Oba's correction (Phys. Rev. B 89, 195205), by our own code, with the static permittivity. Band edges are the perfect crystal's in the same functional, a hybrid's from a coarse mesh plus r²SCAN's change to a fine one, and they aren't shifted to the measured gap. As a check of the size, r²SCAN's lowest structures were relaxed again in the large cell. There is no spin–orbit coupling, dispersion term or vibrational energy. Each run's spin is collinear and fixed. Open shells with no net spin were tried only on dangling bonds in a covalent crystal, or where some moments had turned over by themselves. Holes on separate anions were mostly tried only with parallel spins, so their net spin is undecided.", "known_error": "Against 60 measured levels of pairs, most of them in Si and none a deep one in an oxide, this method's HSE06 missed by 0.09 eV on average and by at most 0.42, so close levels or spins may be in the wrong order, and 14 of the 60 came out metastable or at or beyond a band's edge. Against 18 measured binding energies HSE06 missed by 0.21 eV on average and by at most 0.74, nearly always binding too strongly. Other functionals' values weren't checked against measurements. Levels in wide-gap oxides and nitrides are probably less sure, since they move with the share of exact exchange. The large cell moved about 95% of r²SCAN's levels and bindings by 0.09 eV or less, though it tends to move a layered host's further. Searching 61 defects again, with three times the random moves, found a lower state in HSE06 for 5 of them, by 0.2 to 0.5 eV, and at 7 of 183 stable charges.", "definitions": "Each charge has the lowest sites, shape and spin that were found for it, so a level may join states on unlike sites. Levels are thermodynamic. Stable charges, structures and unlabelled values are HSE06's. A level at or just beyond an edge is of a localised state, and may lie inside the real gap, above all where HSE06's is too narrow. Another functional's values are for the same charges, from its own valence band, and may lie outside its own gap. They're left out where no such state was obtained in it, or its lowest isn't counted. A state isn't counted if a carrier has over 30% of its weight spread on the far half of the atoms, so shallow, hydrogen-like levels are missing, and such a donor or acceptor shows as charged across the gap. Nor is one in which the host breaks down at an extreme charge, by joining its anions with more holes than the parts bring or by further atoms leaving their sites, though most that have a milder charge's shape do count, as do most pairs with v_O at +2. Such states weren't searched in full. A state's energy is its cell's less the perfect cell's, with its electrons exchanged at the valence band's top and no reservoir for its atoms. Its nearest atoms are in Å from its middle. An atom's moment is the spin in its share of the cell, which can be a neighbour's dangling bond's. A small v is a vacancy.", "notes_with_values_in_HSE06_unless_they_name_another_method": ["Some of these results are doubtful; see the notes after them."], "band_gap_eV": {"HSE06": 0.76, "r2SCAN": 0.41}, "stable_charges_in_HSE06": [1, -1], "charge_transition_levels": [{"transition": "(+1/-1)", "above_valence_band_eV": {"HSE06": 0.4, "r2SCAN": 0.19, "r2SCAN_in_the_large_cell": 0.18}, "below_conduction_band_in_HSE06_eV": 0.36}], "levels_of_metastable_charges_between": [{"transition": "(+1/0)", "above_valence_band_eV": {"HSE06": 0.51, "r2SCAN": 0.27, "r2SCAN_in_the_large_cell": 0.27}, "below_conduction_band_in_HSE06_eV": 0.25}, {"transition": "(0/-1)", "above_valence_band_eV": {"HSE06": 0.29, "r2SCAN": 0.12, "r2SCAN_in_the_large_cell": 0.09}, "below_conduction_band_in_HSE06_eV": 0.46}], "levels_at_or_just_beyond_an_edge_in_HSE06": [{"transition": "(+3/+1)", "above_valence_band_eV": {"HSE06": -0.08, "r2SCAN": -0.31, "r2SCAN_in_the_large_cell": -0.31}, "below_conduction_band_in_HSE06_eV": 0.84}, {"transition": "(-1/-2)", "above_valence_band_eV": {"HSE06": 0.83, "r2SCAN": 0.61, "r2SCAN_in_the_large_cell": 0.59}, "below_conduction_band_in_HSE06_eV": -0.07}], "states": [{"method": "HSE06, with r²SCAN's change to the finer mesh in its energy", "charge": 3, "stable_for_fermi_levels_eV": null, "net_spin_μB": 0, "structure": "A 4-fold site of Sb is empty.", "energy_eV": {"HSE06": 6491.89}, "of_which_Kumagai_Oba_correction_eV": 0.391}, {"method": "HSE06, with r²SCAN's change to the finer mesh in its energy", "charge": 2, "stable_for_fermi_levels_eV": null, "net_spin_μB": 1, "structure": "A 4-fold site of Sb is empty. Its largest moments, in μB, are 0.44 on Ga.", "energy_eV": {"HSE06": 6491.967}, "of_which_Kumagai_Oba_correction_eV": 0.12}, {"method": "HSE06, with r²SCAN's change to the finer mesh in its energy", "charge": 1, "stable_for_fermi_levels_eV": [0.0, 0.4], "net_spin_μB": 0, "structure": "A 4-fold site of Sb is empty.", "energy_eV": {"HSE06": 6491.728}, "of_which_Kumagai_Oba_correction_eV": -0.008, "nearest_atoms": ["Ga -1.47 1.07 1.06", "Ga -1.47 -1.06 -1.07", "Ga 1.79 1.81 -1.81", "Ga 1.82 -1.83 1.83"], "next_state_found": {"method": "HSE06, with r²SCAN's change to the finer mesh in its energy", "higher_by_eV": {"HSE06": 0.07}, "net_spin_μB": 0, "structure": "A 4-fold site of Sb is empty."}}, {"method": "HSE06, with r²SCAN's change to the finer mesh in its energy", "charge": 0, "stable_for_fermi_levels_eV": null, "net_spin_μB": 1, "structure": "A 4-fold site of Sb is empty. Its largest moments, in μB, are 0.41 on Ga.", "energy_eV": {"HSE06": 6492.238}, "of_which_Kumagai_Oba_correction_eV": 0}, {"method": "HSE06, with r²SCAN's change to the finer mesh in its energy", "charge": -1, "stable_for_fermi_levels_eV": [0.4, 0.76], "net_spin_μB": 0, "structure": "A 4-fold site of Sb is empty. Of the host's other atoms, these have drawn together: Ga–Ga from 4.34 to 2.84 Å and Ga–Ga from 4.34 to 2.88 Å.", "energy_eV": {"HSE06": 6492.531}, "of_which_Kumagai_Oba_correction_eV": 0.137, "nearest_atoms": ["Ga -0.98 -1.59 -0.98", "Ga 1.00 1.58 -1.03", "Ga -1.03 1.58 1.01", "Ga 1.03 -1.60 1.03"], "next_state_found": {"method": "HSE06", "higher_by_eV": {"HSE06": 0.3}, "net_spin_μB": 2, "structure": "A 4-fold site of Sb is empty. Its largest moments, in μB, are 0.26 on Ga, 0.26 on Ga and 0.21 on Ga."}}, {"method": "HSE06, with r²SCAN's change to the finer mesh in its energy", "charge": -2, "stable_for_fermi_levels_eV": null, "net_spin_μB": 1, "structure": "A 4-fold site of Sb is empty. Of the host's other atoms, these have drawn together: Ga–Ga from 4.34 to 2.82 Å. Its largest moments, in μB, are 0.20 on Ga and 0.13 on Ga.", "energy_eV": {"HSE06": 6493.362}, "of_which_Kumagai_Oba_correction_eV": 0.395}], "search": {"charges_tried": [-3, -2, -1, 0, 1, 2, 3, 4, 5], "r2SCAN_relaxations_in_the_small_cell": 439, "r2SCAN_relaxations_in_the_main_cell": 83, "HSE06_relaxations": 23}, "host_crystal": {"lattice": "relaxed in r²SCAN", "primitive_cell_Å": ["3.0663 -3.0663 0.0000", "-3.0662 0.0000 -3.0659", "3.0663 3.0663 0.0000"], "atoms_Å": ["Ga 3.0663 3.0663 0.0000", "Sb 1.5332 -1.5332 -1.5330"], "static_permittivity_in_r2SCAN_xx_yy_zz": [16.8, 16.8, 16.8], "supercells": {"small": {"atoms": 64, "nearest_image_Å": 12.3}, "main": {"atoms": 216, "nearest_image_Å": 18.4, "matrix": [[3, 6, 3], [3, 0, 3], [3, 0, -3]], "k_point": [0.23, -0.23, -0.25]}, "large": {"atoms": 384, "nearest_image_Å": 24.5}}}, "notes_on_the_results": {"notes_with_values_in_HSE06_unless_they_name_another_method": ["v_Sb(-1) is metastable: in r²SCAN the same atoms are 0.49 eV lower as another defect, which isn't counted and wasn't itself searched. There: One Ga lies 0.33 Å from a 4-fold site of Sb, with 3 Ga at 2.44 to 2.47 Å. A 4-fold site of Ga is empty, 2.99 Å from the Ga.", "v_Sb(-2) is metastable: in r²SCAN the same atoms are 0.91 eV lower as another defect, which isn't counted and wasn't itself searched. There: One Ga lies 0.34 Å from a 4-fold site of Sb, with 3 Ga at 2.44 to 2.45 Å. A 4-fold site of Ga is empty, 3.00 Å from the Ga. Its largest moments, in μB, are 0.11 on Sb and 0.10 on Sb.", "In HSE06, for Fermi levels from 0.31 to 0.76 eV, the atoms of v_Sb are lowest at the charge -3, by up to 1.06 eV, with an atom on or near another's site. That is taken as another defect and isn't counted, so the charges that are given as stable there are only metastable. There: One Ga lies 0.33 Å from a 4-fold site of Sb, with 3 Ga at 2.45 Å. A 4-fold site of Ga is empty, 2.98 Å from the Ga."]}, "run_times": ["search of many r²SCAN relaxations, four at a time, in the small cell, 9 runs (63 atoms): 554 to 3,351 s each on 16 vCPUs (AMD EPYC).", "r²SCAN relaxation, in the main cell, 83 runs: 6 to 33 s each on one H100.", "HSE06 band edges, in the primitive cell (2 atoms): 10 s on 32 vCPUs (AMD EPYC).", "r²SCAN band edges, in the primitive cell, 2 runs (2 atoms): 6 to 26 s each on 32 vCPUs (AMD EPYC).", "HSE06 relaxation, in the main cell, 24 runs: 19 to 89 s each on one H100.", "r²SCAN relaxation, in the main cell: 1,008 s on 16 vCPUs (AMD EPYC).", "r²SCAN single point, in the main cell on 2×2×2 k-points, 26 runs: 12 to 26 s each on one H100.", "HSE06 relaxation, in the main cell, which ended unfinished: 58 s on one H100.", "r²SCAN single point, in the main cell, 12 runs: 5 to 9 s each on one H100.", "r²SCAN relaxation, in the large cell, 7 runs: 14 to 38 s each on one H100."]}